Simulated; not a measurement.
{"formula": "CaPtO3", "space_group": "Cmcm", "property": "Seebeck coefficient against doping and temperature", "of": {"carriers": "electrons"}, "method": {"name": "Boltzmann equation at a constant relaxation time, on HSE06's bands with spin–orbit coupling", "program": "The DFT code and BoltzTraP2 26.3.1", "known_error": "In our only tests with gaps over 1 eV in r²SCAN, on three oxides and TiCoSb, whose gaps reach 2.2 eV, it fell short of all 14 measured coefficients, typically by a third. Our tests had bands that were fitted to HSE06's levels at fewer k-points."}, "notes": ["Each mass is that of one parabolic band with as many electrons and the same conductivity or Seebeck coefficient.", "While one sign of carrier conducts, the coefficient depends on how the relaxation time changes with energy, and not on its length. The second set of values has scattering in proportion to the density of states, which in doped crystals missed measurements by more, nearly always falling short, and sometimes had the wrong sign.", "Doping only moves the Fermi level in the static crystal's bands, which is crude at 10²¹ per cm³. Phonon drag and polarons are left out, and whether the crystal can be so doped or so heated isn't calculated.", "The remaining notes are on the crystal's structure and ground state.", "The measured crystal that matches it was made under high pressure, and may be only metastable at normal pressure.", "In our tests on compounds of Rh, Ir, Pd, Pt or Au with oxygen or a halogen, the gap in r²SCAN was typically 30 to 50% narrower than HSE06's, which may itself be too wide."], "caution": "Some of these results are doubtful; see the notes after them.", "structure": {"cell": {"a": 3.142, "b": 9.892, "c": 7.35}, "sites": [["Ca", "4c", 0, 0.2496, 0.25], ["Pt", "4a", 0, 0, 0], ["O", "4c", 0, 0.9168, 0.25], ["O", "8f", 0, 0.372, 0.5473]], "relaxed_in": "r²SCAN", "starting_structure": "a measured one from the Crystallography Open Database"}, "values": {"net_doping_per_cm3": [1e+18, 1e+19, 1e+20, 1e+21], "seebeck_coefficient_microvolt_per_K": {"300 K": [-677, -479, -284, -115], "600 K": [-768, -570, -372, -184], "900 K": [-817, -619, -421, -228]}, "seebeck_coefficient_with_scattering_by_density_of_states_microvolt_per_K": {"300 K": [-629, -430, -235, -70], "600 K": [-712, -514, -317, -132], "900 K": [-764, -566, -368, -178]}, "seebeck_coefficient_by_axis_microvolt_per_K": {"a": {"300 K": [-675, -477, -281, -108], "600 K": [-756, -557, -360, -170], "900 K": [-802, -603, -405, -211]}, "b": {"300 K": [-677, -478, -283, -114], "600 K": [-764, -566, -368, -179], "900 K": [-808, -609, -411, -217]}, "c": {"300 K": [-743, -547, -366, -237], "600 K": [-899, -701, -502, -298], "900 K": [-922, -724, -525, -321]}}, "conductivity_over_relaxation_time_1e18_per_ohm_m_s": {"300 K": [0.021, 0.21, 2.1, 20], "600 K": [0.018, 0.18, 1.8, 17], "900 K": [0.016, 0.16, 1.6, 15]}, "conductivity_over_relaxation_time_by_axis_1e18_per_ohm_m_s": {"a": {"300 K": [0.037, 0.37, 3.6, 33], "600 K": [0.03, 0.3, 3.0, 27], "900 K": [0.024, 0.24, 2.4, 22]}, "b": {"300 K": [0.025, 0.25, 2.5, 23], "600 K": [0.022, 0.22, 2.1, 20], "900 K": [0.018, 0.18, 1.8, 17]}, "c": {"300 K": [0.0016, 0.016, 0.16, 2.3], "600 K": [0.0035, 0.035, 0.36, 4.5], "900 K": [0.0053, 0.053, 0.54, 5.9]}}, "fermi_level_above_the_conduction_band_bottom_eV": {"300 K": [-0.14, -0.08, -0.02, 0.07], "600 K": [-0.34, -0.22, -0.1, 0.04], "900 K": [-0.56, -0.38, -0.2, -0.01]}, "conductivity_mass_in_electron_masses": {"300 K": [1.3, 1.3, 1.3, 1.4], "600 K": [1.5, 1.5, 1.5, 1.6], "900 K": [1.8, 1.8, 1.8, 1.9]}, "seebeck_mass_in_electron_masses": {"300 K": [4.2, 4.2, 4.2, 4.3], "600 K": [4.2, 4.2, 4.2, 4.2], "900 K": [4.1, 4.1, 4.1, 4.1]}, "highest_power_factor_over_relaxation_time_1e10_W_per_m_K2_s": {"300 K": 26, "600 K": 58, "900 K": 78}, "doping_at_that_power_factor_per_cm3": {"300 K": 7e+20, "600 K": 1e+21, "900 K": 1e+21}, "seebeck_coefficient_at_that_power_factor_microvolt_per_K": {"300 K": -137, "600 K": -184, "900 K": -228}, "gap_of_these_bands_eV": 3.14}, "ground_state": {"method": "r²SCAN", "program": "dft", "energy_above_hull_meV_per_atom": 0, "magnetic_order": "none"}, "notes_on_the_results": {"notes": ["HSE06's levels were calculated at every k-point. A rough fit to them, from r²SCAN's bands, served only to choose the first of those k-points.", "The bands have a gap of 3.14 eV, against a gap of 1.71 eV in r²SCAN with spin–orbit coupling.", "Within 0.3 eV of their bottom, the conduction bands have minima at a point near k = (0.33, 1, 0.27) (2 valleys), at a point near k = (0.33, 1, 0.5) (2 valleys, 0.04 eV higher), at the zone-boundary point k = (0, 1, 0) (one valley, 0.10 eV higher) and at a point near k = (0.28, 0.97, 0) (2 valleys, 0.26 eV higher). Here k is in the reciprocal axes of the conventional cell. Valleys with a barrier of under 15 meV between them count as one. Where two bands cross, the interpolation can make the crossing look like a valley.", "The sums count the calculated bands' states within 1.2 eV of the band edges, with BoltzTraP2's limit on the Fermi function's argument (fd._FD_XMAX) set to 60. For the second set, our script finds the mean squared velocity at each energy in bins of 0.005 meV, on up to eight randomly shifted k-meshes.", "BoltzTraP2 interpolated the bands from 328 k-points that symmetry leaves distinct, and misses further points near the edges by about 1 meV. As a check, the sums were repeated with those further points in the interpolation, with other random shifts. That changes the given tables of Seebeck coefficients and conductivities by 1% or less, with a coefficient's size taken as at least 86 μV/K and at most 500.", "The values without an axis are for grains of all orientations side by side. It can conduct under 5% as well along c as it does at best, so the coefficient there is of little use.", "The highest power factor is sought among the dopings of 10¹⁷ to 10²¹ per cm³ that give the coefficient the carriers' own sign, and leave the Fermi level within 0.5 eV of the gap. At 600 and 900 K it is still rising at one of those limits."]}, "run_times": {"this_property": ["r²SCAN+SOC single point with band energies, 5 runs (10 atoms, 96 k-points): from 10 s (bands at 17 k-points) to 20 s (bands at 134 k-points) on 16 vCPUs (AMD EPYC), summing to 74 s.", "Gaussian-process model of a hybrid's correction to the bands, 4 runs: 1 to 2 s each on 4 vCPUs (Intel Xeon), summing to 5 s.", "HSE06+SOC single point with band energies, 7 runs (10 atoms, 48 k-points, light settings): from 50 s (bands at 3 k-points) to 9.3 min (bands at 121 k-points) on 16 vCPUs, summing to 22 min.", "BoltzTraP2, band interpolation and Boltzmann transport, 2 runs (10 atoms, 8 bands): 25 s (328 irreducible k-points) and 26 s (368 irreducible k-points) on 4 vCPUs (AMD EPYC).", "BoltzTraP2, band interpolation and search for valleys (10 atoms, 8 bands, 328 irreducible k-points): 6 s on 4 vCPUs (AMD EPYC).", "Together these used 6.3 vCPU-hours."]}}